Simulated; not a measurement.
{"formula": "Nb6CrRu", "space_group": "I4/mmm", "property": "plasma frequency and Fermi velocity", "method": {"name": "r²SCAN", "program": "The DFT code and BoltzTraP2 26.3.1", "known_error": "In our tests on 28 metals, its plasma frequencies missed the measured ones by 13% in the median and were mostly too high, most of all in the magnets Fe and FeSn, at 1.7 and 2.6 times the measured."}, "notes": ["BoltzTraP2 interpolated the bands from 338 irreducible k-points. The sums over the Fermi surface are at 300 K, without spin–orbit coupling. The plasma frequency is Drude's, unscreened. All electrons are taken to have one mean free path λ, which isn't calculated. Correlations that make electrons heavier are left out.", "The remaining notes are on the crystal's structure and ground state.", "r²SCAN puts the magnetic metals Cr, Fe and Co too low in energy beside many of their compounds, so one that has been made can seem unstable, most of all where that element is among its competing phases."], "structure": {"cell": {"a": 4.524, "c": 12.971}, "sites": [["Nb", "4e", 0, 0, 0.2473], ["Nb", "8g", 0, 0.5, 0.1195], ["Cr", "2a", 0, 0, 0], ["Ru", "2b", 0, 0, 0.5]], "relaxed_in": "r²SCAN", "starting_structure": "a calculated one from the Alexandria database"}, "values": {"plasma_frequency_eV": 6.23, "rms_fermi_velocity_1e5_m_per_s": 6.33, "resistivity_times_mean_free_path_1e-16_ohm_m2": 8.5, "lowest_plasma_frequency_eV": 4.67, "highest_plasma_frequency_eV": 6.87, "resistivity_times_mean_free_path_along_best_axis_1e-16_ohm_m2": 7.05, "resistivity_times_mean_free_path_along_worst_axis_1e-16_ohm_m2": 14.5}, "ground_state": {"method": "r²SCAN", "program": "dft", "energy_above_hull_meV_per_atom": 72, "magnetic_order": "none"}, "notes_on_the_results": {"notes": ["The plasma frequency is 6.87 eV in the ab plane and 4.67 along c, with a root mean square of 6.23. On their own k-mesh, these sums have 0.61 states per eV and atom at the Fermi level.", "The resistivity times λ is 7.05 × 10⁻¹⁶ Ω m² in the ab plane and 14.5 along c, with a harmonic mean of 8.50."]}, "run_times": {"this_property": ["r²SCAN single point with band energies, 2 runs (8 atoms, 400 k-points): 17 s (bands at 65 k-points) and 19 s (bands at 161 k-points) on 4 vCPUs (AMD EPYC).", "r²SCAN single point with band energies, 3 runs (8 atoms, 400 k-points): from 11 s (bands at 338 k-points) to 14 s (bands at 320 k-points) on 16 vCPUs (AMD EPYC), summing to 36 s.", "BoltzTraP2, band interpolation and Boltzmann transport, 3 runs (8 atoms, 8 bands): from 7 s (161 irreducible k-points) to 12 s (338 irreducible k-points) on 4 vCPUs (AMD EPYC), summing to 27 s.", "Together these used 14 vCPU-minutes."]}}